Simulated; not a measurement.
{"formula": "CuZn2AlSe4", "space_group": "I-42m", "property": "vacancy", "of": {"defect": "Zn vacancy", "charge": 0}, "method": {"name": "r²SCAN supercell, relaxed in a fixed cell", "program": "dft", "known_error": "In 25 pure metals the vacancy's energy was 0.3 eV from the measured one on average and up to 1.1 eV off, and five vacancies other than O's in compounds with a gap were 0.2 to 1.1 eV too low; no alloy or metallic compound was checked, and of magnetic compounds only two oxides, whose O vacancies were 0.3 and 0.9 eV too high."}, "notes": ["It is in a supercell of 64 atoms that repeats every 11.3 Å.", "In the compound the chemical potential of Zn is at most its element's, and wherever it is lower, the vacancy costs less by as much.", "This functional tends to spread holes that may really be localised, with a distortion and a deep level, and no starting structure was made to localise a single one.", "Only the neutral defect was calculated, though in a crystal with a gap a charged one may cost less.", "The remaining notes are on the crystal's structure and ground state.", "r²SCAN puts Cu's and Ag's filled d levels too high, so such a compound's gap is typically 0.6 to 1.1 eV too narrow, and can close."], "caution": "Some of these results are doubtful; see the notes after them.", "values": {"formation_energy_with_its_atom_put_in_its_element_eV": 2.39, "the_same_with_no_atom_moved_eV": 2.83, "element_as": "hcp Zn (space group P6_3/mmc)", "change_of_net_moment_muB": null}, "structure": {"cell": {"a": 5.633, "c": 11.182}, "sites": [["Cu", "2a", 0, 0, 0], ["Zn", "4d", 0, 0.5, 0.25], ["Al", "2b", 0, 0, 0.5], ["Se", "8i", 0.2485, 0.2485, 0.3781]], "relaxed_in": "r²SCAN", "starting_structure": "a calculated one, made by putting other elements into a structure from the Materials Project or the Crystallography Open Database and relaxing it with the learned potential PET-OMat"}, "ground_state": {"method": "r²SCAN", "program": "dft", "energy_above_hull_meV_per_atom": 0, "magnetic_order": "none"}, "notes_on_the_results": {"notes": ["Relaxing moves the nearest atoms: 4 Se by 0.12 Å inwards.", "It has a moment of 1.45 μB. This cell's electrons don't divide between the spins in whole numbers, as a lone defect's would, so its moment is unsure. The crystal's gap in r²SCAN is 1.47 eV, and the vacancy leaves 2.0 holes in the valence band or near it. Electrons or holes crowd the band of so small a cell, and an estimate of that, 0.26 eV, has been taken off the energy. Even so, the vacancy's energy can lie 0.5 eV from a lone one's.", "A learned potential (PET-OMat) gave DFT its first guess, and found no other low minimum by pushing the atoms around this vacancy. Two further starting structures for DFT had a new bond between two of the vacancy's anions. Those gave no clearly lower form."]}, "run_times": {"this_property": ["The learned potential PET-OMat, relaxations of a supercell with a vacancy (63 atoms, 1 defect position): 38 s on 16 vCPUs (AMD EPYC).", "r²SCAN relaxation in a fixed cell, 7 runs (9 k-points): from 33 s (64 atoms, 4 steps) to 2.0 min (63 atoms, spin-polarised, 4 steps) on 16 vCPUs (AMD EPYC), summing to 8.2 min.", "r²SCAN single point, 8 runs (63 atoms, spin-polarised): from 38 s to 73 s (both of those: 9 k-points) on 16 vCPUs (AMD EPYC), summing to 7.1 min.", "r²SCAN single point, 2 runs (8 atoms): 4 s (72 k-points) and 12 s (128 k-points) on 4 vCPUs (Intel Xeon).", "Together these used 4.3 vCPU-hours.", "Its runs, timed or not, include those on the perfect crystal, but not any shared ones behind its element's energy."]}}